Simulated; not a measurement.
{"material": "amorphous Si₆₄N₃₆ at 2.818 g/cm³", "nominal_atomic_percent": {"N": 36.0, "Si": 64.0}, "how_its_cells_were_made": "Learned potentials (NEPs) cooled 6 melts of about 100 atoms (starting temperature 3100 to 3600 K) at 5.4 to 24 K/ps, at the stated density. Of several coolings of each, the amorphous one of lowest energy was annealed by the learned potential PET-MAD. The amorphous ones were 6 from NEP89. VASP, in r²SCAN+rVV10 without spin, then relaxed each glass's atoms at 0 K. Springs hindered gas molecules from forming while it was hot. The density is an input. So fast a quench leaves far more dangling bonds than a real film has, and the composition may really crystallise or unmix.", "cell": "Number 1 of 6. One cell's values scatter about the glass's.", "atoms_in_the_cell": {"N": 36, "Si": 64}, "structure": {"method": "A learned potential's quench, last relaxed in r²SCAN+rVV10 by our DFT code.", "cubic_cell_side_angstrom": 11.069, "positions_angstrom": {"N": [[10.15, 5.61, 7.15], [3.78, 1.87, 1.49], [1.96, 2.77, 10.58], [4.44, 4.84, 8.2], [3.02, 0.2, 10.4], [8.38, 4.42, 1.15], [7.23, 5.35, 7.41], [0.04, 4.58, 0.49], [1.93, 5.21, 6.91], [6.96, 1.48, 9.81], [7.32, 0.3, 7.33], [4.61, 2.67, 10.0], [3.11, 7.43, 8.42], [1.68, 3.46, 2.31], [9.23, 5.07, 9.66], [0.46, 0.2, 0.39], [8.65, 2.71, 7.96], [5.75, 2.52, 7.36], [7.64, 6.98, 0.07], [5.57, 11.03, 0.69], [2.98, 9.99, 1.7], [6.59, 4.49, 10.05], [4.22, 8.75, 10.56], [6.4, 2.54, 1.26], [2.87, 2.4, 7.92], [8.54, 11.05, 0.55], [1.01, 9.25, 9.3], [0.73, 6.28, 9.27], [0.23, 3.61, 8.55], [5.85, 7.15, 9.05], [9.73, 2.42, 10.6], [7.03, 9.62, 9.73], [0.81, 0.92, 8.85], [8.56, 7.47, 8.65], [5.08, 9.57, 7.77], [9.91, 2.08, 1.94]], "Si": [[1.64, 3.99, 0.66], [1.16, 0.57, 5.28], [4.26, 10.32, 6.37], [3.41, 6.03, 7.43], [10.71, 5.96, 10.57], [3.48, 5.43, 0.83], [5.19, 5.34, 2.44], [0.55, 5.18, 7.93], [6.81, 9.89, 7.99], [4.55, 8.29, 8.89], [10.51, 9.83, 4.87], [10.81, 9.53, 2.58], [9.71, 3.3, 9.18], [6.19, 2.84, 10.61], [1.24, 4.83, 3.35], [7.61, 7.8, 1.63], [1.97, 6.83, 2.23], [0.76, 8.21, 5.86], [3.32, 8.67, 2.84], [7.04, 11.06, 10.74], [1.34, 10.85, 10.02], [2.49, 1.97, 2.68], [4.03, 10.25, 0.31], [9.59, 2.03, 6.63], [5.97, 5.46, 8.66], [11.05, 9.29, 7.81], [3.12, 7.53, 0.16], [10.97, 7.56, 1.32], [1.46, 2.48, 8.96], [7.03, 3.89, 2.19], [9.82, 3.47, 0.93], [8.79, 8.12, 5.15], [2.94, 8.79, 5.16], [7.28, 7.89, 9.72], [9.39, 1.87, 3.6], [7.86, 3.53, 4.39], [5.36, 1.26, 1.89], [10.31, 6.4, 5.59], [5.85, 2.51, 5.54], [7.88, 11.02, 3.89], [8.78, 8.73, 7.42], [4.73, 4.76, 4.68], [0.05, 0.44, 7.37], [4.34, 6.96, 5.58], [7.16, 1.79, 8.13], [8.6, 9.93, 1.91], [1.92, 4.19, 5.45], [3.52, 2.62, 4.79], [7.88, 5.29, 10.86], [6.92, 5.31, 5.65], [8.6, 0.02, 6.1], [8.76, 5.89, 8.07], [9.36, 6.98, 2.93], [5.65, 0.5, 4.26], [0.05, 2.65, 5.07], [1.74, 7.68, 9.48], [6.5, 7.53, 4.91], [1.43, 10.97, 1.9], [4.39, 3.11, 8.33], [2.97, 1.22, 6.59], [9.95, 1.01, 0.52], [10.03, 4.95, 3.85], [3.38, 1.85, 10.87], [5.57, 7.64, 2.77]]}}, "density": {"method": "It's an input.", "g_per_cm3": 2.82}, "pressure": {"method": "The static pressure at that density, in r²SCAN+rVV10 by our DFT code.", "known_error": "It was within 1.5 GPa of VASP's in 19 films. It depends on the quench, and isn't a prediction of a deposited film's stress.", "gpa": 0.3}, "thermal_conductivity": {"method": "Calculated by the harmonic theory of Allen and Feldman, in r²SCAN+rVV10 without spin, by our plane-wave PAW DFT code. That relaxed the cell's atoms again at its volume, to 0.003 eV/Å, and found its force constants by perturbation theory, at 500 eV and the k-point (¼, ¼, ¼). They were interpolated to 4×4×4 wavevectors. The long-ranged forces of the Born charges are left out in this cell, and the levels there are smeared by 0.05 eV. A mode's diffusivity sums its couplings to the others by the heat flux, and we gave that sum's delta function a Gaussian's standard deviation of 1.4 meV, which is four spacings of the lower half of the modes. The modes have Bose–Einstein statistics, and the structure is frozen at every temperature. Anharmonicity, the long free paths of sound waves, any electrons' heat and a film's interfaces are left out.", "known_error": "It failed its check, and can read far too low. For 17 films of silicon nitride, silicon and carbon at room temperature, it gave a median 0.7 of the measured value, and 0.4 to 1.0 for eight in ten. It told them apart no better than one constant does. Hydrogenated silicon came out at a third of the measured value, and a bulk diamond-like carbon at under a tenth. Three carbon films read 0.8 to 1.5 at room temperature, and 0.4 to 0.9 at 100 K.", "cautions": ["Some of these results are doubtful; see the notes after them."], "at_300_k_w_per_m_k": 0.963, "along_x_y_and_z_at_300_k_w_per_m_k": [1.03, 1.06, 0.801], "by_temperature_w_per_m_k": {"100 K": 0.452, "150 K": 0.662, "200 K": 0.804, "250 K": 0.898, "300 K": 0.963, "400 K": 1.04, "500 K": 1.08, "600 K": 1.11}, "notes_on_the_results": {"cautions": ["In this cell, halving or doubling the Gaussian changes the value at 100 K by 16%.", "Its response to a field was very uneven, or off by over 10% by the program's estimate, so it was run again without the field."]}}, "run_times": ["r²SCAN+rVV10 relaxation, perturbation theory with a field and Allen–Feldman sums in our DFT code (100 atoms): 667 s on 16 vCPUs (AMD EPYC).", "r²SCAN+rVV10 relaxation, perturbation theory and Allen–Feldman sums in our DFT code (100 atoms): 560 s on 16 vCPUs (AMD EPYC)."]}